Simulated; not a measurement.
{"about": "The threshold displacement energy is the least kinetic energy that one atom of a crystal has to be given for a defect to be left behind. It decides which ions and electrons damage the crystal in plasma etching, ion implantation and electron microscopy, and it depends strongly on the direction of the kick.", "case": "O, bonded to 2 Si, in SiO2 (α-quartz structure), kicked in one direction (about 3° off [1 1 −2 0], 22° from pointing at a bonded neighbour)", "series": ["Displacing O, bonded to 2 Si, in SiO2 (α-quartz structure), as the kick's direction (indexed in hexagonal axes) changes", "Displacing an atom X, bonded to 2 A, in crystals AX2 of the α-quartz structure, with the kick's direction fixed (about 3° off [1 1 −2 0], 22° from pointing at a bonded neighbour), as the crystal changes"], "method": "Born–Oppenheimer molecular dynamics in r²SCAN, in VASP (plane waves to 400 eV, the PAW files Si_GW, O_GW_new, the Γ point alone, no spin, and Gaussian smearing of 0.1 eV), in a cell of 180 atoms at the lattice constants of r²SCAN. One atom of the relaxed crystal is given the kick, and our own velocity Verlet integrator moves the atoms on VASP's forces. Friction on the half of the atoms that lie farthest from the kick stands in for the rest of the crystal. A trajectory ends once every atom is back on a site of its own element, though not necessarily its first one, or once the damage has stopped changing. What is left is then relaxed, and counts as damage if an atom is still out of place and the cell lies over 0.5 eV above the perfect one. The kick is raised in strides of 20%, or more while no atom gets far, and the first stride that leaves damage is halved. Where an atom first went over 1.8 bonds and came back, at under two thirds of the threshold, the kicks 9.5% on either side are tried too.", "limits": "The nuclei are classical and start at rest, with no thermal or zero-point motion, which would blur the threshold. The electrons stay in their lowest state without spin, so excited states and doping play no part. The cell as a whole is neutral, though a vacancy and an interstitial in it can take opposite charges. Damage counts as lasting if it's still there at the end, however small the barrier to its healing, so much of it may not survive at room temperature. A stronger kick doesn't always leave more damage, and a narrow window of damage can be missed between the kicks that were tried, or below them.", "tests_of_the_method": "The cell's size, the friction and the rules for ending a trajectory were tested without DFT, on 180 thresholds in eight classical models of Si, diamond, SiC, GaN, CdTe, quartz and MgO, against longer runs in cells of about 4,000 atoms with no friction, and with the damage relaxed in both. Of the thresholds for any damage, 60% were the same and 86% within 20%, but 8% differed by over a factor of 1.5, and those for a vacancy and an interstitial did about as well. In the same models a search in steps of 9.5% found a lower window of damage in a tenth of the cases, a median 30% lower. The PAW files' errors at short range are from two free atoms' energy in r²SCAN, in VASP at 400 eV, less that with all electrons, in PySCF. Of 24 relaxed vacancy–interstitial pairs that were drawn at random (in Al2O3, AlN, GaAs, Ge, MgO, Si3N4, SiC, SiGe, SiO2), and run for 0.5 ps at about 250 K, 24 lasted. ", "lab_check": "In oxides this method missed its check against measurements. It sets r²SCAN's least threshold for a vacancy and an interstitial, over 10 to 16 directions, against one study's least threshold for each atom, as measured by irradiation with electrons: Al in Al2O3, 16.4 against 18 eV (−9%, Radiation Effects 74, 181 (1983)); O in Al2O3, 21.6 against 76 eV (−72%, Radiation Effects 74, 181 (1983)); O in MgO, 19.7 against 49 eV (−60%, J. Chem. Phys. 90, 807 (1989)). Other measurements for O in Al2O3 run from 40 to 90 eV. The median error is 60%, against a pass mark of 25%. Of the 3 pairs whose measured values differ by a factor of 1.5 or more, 3 are in the right order, against a mark of 80%, and the error in their log ratios is 81% of those ratios' size, against a mark of 50%. That is 3 of the 6 atoms that were planned, and the rest were left out for their cost and their little use in chips. Our damage may be among any element and has to last only a picosecond or less, whereas a measurement is put down to one element, and sees only defects that last far longer. The cause of the miss isn't known. These lowest pairs were each run for 0.5 ps at about 280 K and at 890 K. That of O in Al2O3 healed in one of its two runs, but the next lowest, at 23.7 eV, lasted, as did the other two.", "crystal_in_r²SCAN": {"name": "SiO2 (α-quartz structure)", "axes_in_which_directions_are_indexed_Å": {"a": [4.908, 0.0, 0.0], "b": [-2.454, 4.25, 0.0], "c": [0.0, 0.0, 5.402]}, "volume_per_atom_Å³": 12.52, "masses_Da": {"Si": 28.08, "O": 16.0}, "shortest_distance_between_the_supercell's_images_Å": 14.1, "the_struck_atom's_bonds_Å": {"Si": [1.62, 1.62]}, "the_struck_atom's_Bader_charge": -1.61, "mean_Bader_charges": {"Si": 3.23, "O": -1.62}}, "direction": {"name": "about 3° off [1 1 −2 0], 22° from pointing at a bonded neighbour", "unit_vector": [0.544, 0.839, 0.009], "atoms_near_its_line": [{"element": "Si", "ahead_Å": 1.49, "aside_Å": 0.63}, {"element": "O", "ahead_Å": 2.48, "aside_Å": 0.85}, {"element": "Si", "ahead_Å": 3.94, "aside_Å": 1.25}, {"element": "O", "ahead_Å": 4.9, "aside_Å": 0.26}]}, "threshold_displacement_energy_in_r²SCAN": {"for_any_lasting_damage": {"eV": 37.4, "between_eV": [35.7, 39.1]}, "for_a_vacancy_and_an_interstitial": {"eV": 41.0, "between_eV": [39.1, 42.8]}, "about": "Each is the middle of the two kicks that it lies between. The second needs an empty site: one that is left over when as many sites as possible are each given an atom of their own, within 0.8 of their shortest bond, or 0.65 for an atom of another element that has a nearer site. In this open network, an atom with up to four neighbours also fills its first site while it keeps half of them, and has no bond to its own element. And a left-over site with up to four neighbours counts as empty only if the changes in all the atoms' coordination numbers, taken without sign and with 2 more for each bond between anions, add up to more than its own number of neighbours. Otherwise the network is taken to have only switched bonds. The second is usually sought up to three times the first, or 153 eV. The first also counts switched bonds and swapped atoms, if they cost over 0.5 eV. Either counts damage among any of the crystal's elements, and not only the struck one."}, "kicks_tried_in_r²SCAN": [{"kick_eV": 11.9, "outcome": "no damage: the crystal healed", "farthest_move_of_the_struck_atom_Å": 1.43, "most_kinetic_energy_of_another_atom_eV": 4.7, "fs": 136, "steps": 49, "drift_in_energy_as_percent_of_the_kick": 3.4}, {"kick_eV": 14.3, "outcome": "no damage: the crystal healed", "farthest_move_of_the_struck_atom_Å": 1.68, "most_kinetic_energy_of_another_atom_eV": 5.7, "fs": 201, "steps": 68, "drift_in_energy_as_percent_of_the_kick": 1.2}, {"kick_eV": 17.2, "outcome": "no damage: the crystal healed", "farthest_move_of_the_struck_atom_Å": 1.96, "most_kinetic_energy_of_another_atom_eV": 6.9, "fs": 223, "steps": 81, "drift_in_energy_as_percent_of_the_kick": 1.9}, {"kick_eV": 20.6, "outcome": "no damage: the crystal healed", "farthest_move_of_the_struck_atom_Å": 2.28, "most_kinetic_energy_of_another_atom_eV": 8.3, "fs": 305, "steps": 117, "drift_in_energy_as_percent_of_the_kick": 2.3}, {"kick_eV": 24.8, "outcome": "no damage: the crystal healed", "farthest_move_of_the_struck_atom_Å": 2.61, "most_kinetic_energy_of_another_atom_eV": 10.0, "fs": 346, "steps": 125, "drift_in_energy_as_percent_of_the_kick": 0.7}, {"kick_eV": 29.7, "outcome": "no damage: the crystal healed", "farthest_move_of_the_struck_atom_Å": 3.4, "most_kinetic_energy_of_another_atom_eV": 11.9, "fs": 364, "steps": 136, "drift_in_energy_as_percent_of_the_kick": 0.5}, {"kick_eV": 35.7, "outcome": "no damage: the crystal healed", "farthest_move_of_the_struck_atom_Å": 3.65, "most_kinetic_energy_of_another_atom_eV": 14.1, "fs": 383, "steps": 176, "drift_in_energy_as_percent_of_the_kick": 1.7}, {"kick_eV": 39.1, "outcome": "damage with no empty site (atoms between sites or sharing one: 1 O and 1 Si; atoms that are shifted, but keep their neighbours: 1 O)", "farthest_move_of_the_struck_atom_Å": 4.88, "most_kinetic_energy_of_another_atom_eV": 15.3, "stored_energy_eV": 5.89, "fs": 682, "steps": 229, "drift_in_energy_as_percent_of_the_kick": 0.5}, {"kick_eV": 42.8, "outcome": "damage (empty sites: 1 O; atoms between sites or sharing one: 2 O)", "farthest_move_of_the_struck_atom_Å": 5.94, "most_kinetic_energy_of_another_atom_eV": 16.5, "stored_energy_eV": 7.74, "fs": 353, "steps": 167, "drift_in_energy_as_percent_of_the_kick": 1.1}], "course_of_the_weakest_damaging_kick_in_r²SCAN": {"kick_eV": 39.1, "columns": ["fs", "the struck atom's distance from its site, Å", "its kinetic energy, eV", "the cell's potential energy, eV"], "rows": [[2.59, 0.54, 27.78, 10.8], [3.66, 0.71, 17.58, 18.55], [5.53, 0.91, 13.53, 12.64], [8.81, 1.18, 14.8, 8.84], [13.0, 1.56, 12.88, 12.24], [18.38, 2.06, 10.93, 13.47], [27.45, 2.84, 6.88, 21.02], [41.8, 3.83, 2.89, 26.49], [63.34, 4.38, 0.21, 26.93], [93.04, 4.31, 0.37, 24.51], [138.47, 4.39, 0.05, 22.63], [207.78, 4.88, 0.11, 21.76], [314.23, 4.22, 0.1, 17.22], [468.65, 3.62, 0.16, 14.22]], "highest_potential_energy": {"eV": 28.03, "as_percent_of_the_kick": 72, "fs": 55.3, "the_struck_atom's_distance_from_its_site_Å": 4.25}, "most_kinetic_energy_of_another_atom": {"element": "Si", "eV": 15.33, "fs": 7.2}, "closest_approaches_Å": {"O–O": 1.75, "O–Si": 1.07, "Si–Si": 2.36}, "error_of_the_PAW_files_for_two_free_atoms_that_close_as_percent_of_the_kick": {"O–Si": -1.8}}, "what_it_leaves_in_r²SCAN": {"kick_eV": 39.1, "the_struck_atom_ends": "between sites, 3.6 Å from its start", "empty_sites": [], "atoms_out_of_place": 3, "those_atoms": [{"atom": "the struck O (number 3)", "moved_Å": 3.6, "nearest_site": "O", "from_that_site_Å": 1.34, "neighbours_Å": [["Si", 1.63], ["Si", 1.75]]}, {"atom": "another O (number 134)", "moved_Å": 1.04, "nearest_site": "O", "from_that_site_Å": 1.04, "neighbours_Å": [["Si", 1.61], ["Si", 1.84]], "note": "It keeps the neighbours that it started with."}, {"atom": "another Si (number 9)", "moved_Å": 0.99, "nearest_site": "Si", "from_that_site_Å": 0.99, "neighbours_Å": [["O", 1.56], ["O", 1.59], ["O", 1.62], ["O", 1.87], ["Si", 2.49]]}], "atoms_that_took_a_like_atom's_site": 0, "stored_energy_eV": 5.89, "stored_as_percent_of_the_kick": 15}, "what_the_weakest_kick_that_empties_a_site_leaves_in_r²SCAN": {"kick_eV": 42.8, "the_struck_atom_ends": "sharing a site of O with an atom of O, 4.9 Å from its start", "empty_sites": [{"element": "O", "from_the_struck_atom's_site_Å": 0.0}], "atoms_out_of_place": 2, "those_atoms": [{"atom": "the struck O (number 3)", "moved_Å": 4.86, "nearest_site": "O", "from_that_site_Å": 0.52, "from_the_nearest_empty_site_or_its_periodic_image_Å": 4.86, "shares_that_site_with_number": 70, "neighbours_Å": [["O", 1.47], ["Si", 1.65]]}, {"atom": "another O (number 70)", "moved_Å": 0.96, "nearest_site": "O", "from_that_site_Å": 0.96, "from_the_nearest_empty_site_or_its_periodic_image_Å": 4.84, "shares_that_site_with_number": 3, "neighbours_Å": [["O", 1.47], ["Si", 1.64], ["Si", 2.17]]}], "atoms_that_took_a_like_atom's_site": 0, "stored_energy_eV": 7.74, "stored_as_percent_of_the_kick": 18}, "energies_by_method": {"about": "Single points in VASP, without spin, on the r²SCAN structures from the kick of 39.1 eV, each less the perfect cell's energy in the same method. They show how far the methods agree on the energies behind the threshold, and aren't thresholds themselves.", "potential_energy_of_its_highest_frame": {"r²SCAN": {"eV": 28.03}, "PBEsol": {"eV": 25.69, "percent_over_r²SCAN": -8.3}, "RPBE": {"eV": 26.41, "percent_over_r²SCAN": -5.8}, "HSE06": {"eV": 28.83, "percent_over_r²SCAN": 2.8}, "with_other_settings": {"r²SCAN on four k-points": {"eV": 28.03, "percent_over_r²SCAN": 0.0}}, "the_methods_agree_on_its_sign": true}, "energy_stored_in_the_relaxed_damage": {"r²SCAN": {"eV": 5.89}, "PBEsol": {"eV": 5.73, "percent_over_r²SCAN": -2.8}, "RPBE": {"eV": 5.98, "percent_over_r²SCAN": 1.6}, "HSE06": {"eV": 6.3, "percent_over_r²SCAN": 7.0}, "with_other_settings": {"r²SCAN on four k-points": {"eV": 5.89, "percent_over_r²SCAN": 0.0}}, "the_methods_agree_on_its_sign": true}, "spin": "In r²SCAN, a start from parallel moments on the atoms around the damage finds no lower state with spin."}, "projectiles_from_r²SCAN's_threshold_for_any_damage": {"about": "The least energy with which each could hand a free atom of this element 37.4 eV, in one head-on collision. These aren't a real ion's thresholds: it loses energy on its way in and pushes on several atoms at once, but in a compound can hand on more by way of another element's atom.", "ions_eV": {"H": 168.0, "He": 58.4, "B": 38.9, "F": 37.7, "Ar": 45.8, "As": 64.5, "Xe": 96.6}, "electron_keV": 224.0}, "structures": {"about": "Lengths are in Å, positions are Cartesian, and atoms are counted from 0.", "primitive_cell": {"symbols": ["Si", "Si", "Si", "O", "O", "O", "O", "O", "O"], "cell": [[4.9076, 0.0, 0.0], [-2.4538, 4.2501, 0.0], [0.0, 0.0, 5.4025]], "positions": [[2.2936, 0.0, 3.6016], [3.7608, 1.9863, 1.8008], [1.307, 2.2638, 0.0], [-1.0976, 3.095, 2.9776], [0.3223, 1.752, 1.1768], [0.7753, 3.6532, 4.7784], [3.2291, 0.5969, 2.4248], [1.3562, 1.1551, 4.2256], [2.7761, 2.4981, 0.624]]}, "struck_atom_of_the_primitive_cell": 3, "supercell_in_primitive_vectors": [[-1, -3, 1], [3, 1, -1], [0, 2, 2]], "struck_atom_of_the_supercell": {"number": 3, "starts_at": [3.805, -5.407, 8.384]}, "supercell_after_the_kick_of_39.1_eV": {"symbols": ["Si", "Si", "Si", "O", "O", "O", "O", "O", "O", "Si", "Si", "Si", "O", "O", "O", "O", "O", "O", "Si", "Si", "Si", "O", "O", "O", "O", "O", "O", "Si", "Si", "Si", "O", "O", "O", "O", "O", "O", "Si", "Si", "Si", "O", "O", "O", "O", "O", "O", "Si", "Si", "Si", "O", "O", "O", "O", "O", "O", "Si", "Si", "Si", "O", "O", "O", "O", "O", "O", "Si", "Si", "Si", "O", "O", "O", "O", "O", "O", "Si", "Si", "Si", "O", "O", "O", "O", "O", "O", "Si", "Si", "Si", "O", "O", "O", "O", "O", "O", "Si", "Si", "Si", "O", "O", "O", "O", "O", "O", "Si", "Si", "Si", "O", "O", "O", "O", "O", "O", "Si", "Si", "Si", "O", "O", "O", "O", "O", "O", "Si", "Si", "Si", "O", "O", "O", "O", "O", "O", "Si", "Si", "Si", "O", "O", "O", "O", "O", "O", "Si", "Si", "Si", "O", "O", "O", "O", "O", "O", "Si", "Si", "Si", "O", "O", "O", "O", "O", "O", "Si", "Si", "Si", "O", "O", "O", "O", "O", "O", "Si", "Si", "Si", "O", "O", "O", "O", "O", "O", "Si", "Si", "Si", "O", "O", "O", "O", "O", "O"], "cell": [[2.4538, -12.7503, 5.4025], [12.269, 4.2501, -5.4025], [-4.9076, 8.5002, 10.8049]], "positions": [[7.2, -8.52, 8.99], [8.66, -6.48, 7.22], [6.19, -6.12, 5.49], [3.11, -7.06, 5.27], [5.23, -6.43, 6.76], [5.62, -4.95, 10.38], [8.09, -7.86, 7.82], [6.31, -7.39, 9.74], [7.7, -5.91, 6.05], [5.15, -3.64, 9.68], [6.25, -2.13, 7.3], [3.73, -1.96, 5.39], [1.38, -1.17, 8.37], [2.64, -2.47, 6.45], [3.28, -0.65, 10.13], [5.86, -3.39, 8.28], [3.56, -3.28, 9.66], [5.14, -1.82, 6.19], [4.74, -4.28, 14.44], [6.24, -2.43, 12.47], [3.54, -2.08, 10.77], [1.24, -1.08, 13.84], [2.78, -2.39, 12.13], [3.23, -0.58, 15.53], [5.7, -3.73, 13.23], [3.8, -3.09, 14.98], [5.25, -2.34, 11.02], [2.32, 0.04, 3.62], [3.68, 2.02, 1.74], [1.18, 2.12, -0.01], [-1.0, 3.09, 3.06], [0.27, 1.64, 1.23], [0.84, 3.73, 4.83], [3.21, 0.61, 2.38], [1.4, 1.22, 4.23], [2.65, 2.52, 0.59], [2.28, 0.0, 8.99], [3.78, 2.03, 7.25], [1.35, 2.31, 5.42], [-1.2, 3.05, 8.3], [0.35, 1.76, 6.57], [0.7, 3.55, 10.12], [3.23, 0.64, 7.87], [1.31, 1.05, 9.7], [2.81, 2.54, 6.06], [2.2, 0.07, 14.46], [3.7, 2.01, 12.6], [1.26, 2.22, 10.83], [-1.12, 3.19, 13.76], [0.32, 1.74, 12.06], [0.78, 3.74, 15.59], [3.09, 0.66, 13.23], [1.29, 1.18, 15.19], [2.76, 2.5, 11.37], [-0.27, 4.17, 8.99], [1.27, 6.2, 7.24], [-1.09, 6.55, 5.33], [-3.44, 7.22, 8.37], [-2.11, 5.97, 6.45], [-1.51, 7.85, 10.11], [0.65, 4.84, 7.84], [-1.21, 5.28, 9.69], [0.36, 6.79, 6.04], [-0.14, 4.3, 14.38], [1.37, 6.16, 12.56], [-1.1, 6.45, 10.81], [-3.54, 7.37, 13.86], [-2.08, 6.09, 12.04], [-1.62, 7.99, 15.6], [0.85, 4.77, 13.18], [-1.03, 5.52, 14.96], [0.41, 6.63, 11.35], [9.65, -4.26, 3.57], [11.2, -2.3, 1.77], [8.74, -1.95, 0.01], [6.26, -1.24, 2.95], [7.77, -2.53, 1.18], [8.12, -0.63, 4.76], [10.57, -3.67, 2.39], [8.73, -3.14, 4.27], [10.2, -1.71, 0.62], [9.73, -4.25, 8.97], [11.18, -2.33, 7.14], [8.67, -2.0, 5.41], [6.3, -0.9, 8.34], [7.66, -2.47, 6.61], [8.13, -0.59, 10.25], [10.66, -3.74, 7.75], [8.84, -3.03, 9.56], [10.13, -1.76, 6.04], [7.14, -0.06, 3.6], [8.61, 1.97, 1.79], [6.17, 2.27, -0.05], [3.77, 3.12, 2.93], [5.14, 1.78, 1.09], [5.72, 3.57, 4.7], [8.03, 0.62, 2.44], [6.12, 1.01, 4.26], [7.64, 2.48, 0.59], [7.29, 0.15, 9.07], [8.68, 2.09, 7.18], [6.2, 2.18, 5.38], [3.81, 3.12, 8.44], [5.26, 1.8, 6.64], [5.61, 3.72, 10.3], [8.3, 0.72, 7.96], [6.34, 1.27, 9.71], [7.72, 2.32, 5.89], [7.03, -0.09, 14.28], [8.65, 2.0, 12.68], [6.2, 2.35, 10.91], [3.74, 3.13, 13.76], [5.18, 1.73, 12.02], [5.71, 3.56, 15.49], [8.06, 0.62, 13.27], [6.09, 1.0, 15.01], [7.64, 2.61, 11.58], [4.77, 4.28, 9.04], [6.31, 6.18, 7.27], [3.78, 6.4, 5.55], [1.36, 7.31, 8.42], [2.75, 5.87, 6.67], [3.23, 7.94, 10.24], [5.74, 4.78, 7.84], [3.86, 5.5, 9.58], [5.21, 6.75, 6.2], [14.69, -4.22, 3.59], [15.89, -2.48, 1.38], [13.82, -2.06, 0.12], [11.21, -1.23, 3.01], [12.63, -2.6, 1.16], [13.12, -0.54, 4.73], [15.7, -3.71, 2.44], [13.76, -3.03, 4.14], [14.76, -1.34, 1.53], [12.09, -0.01, 3.58], [13.47, 2.03, 1.73], [11.05, 2.16, -0.02], [8.69, 3.1, 2.95], [10.07, 1.67, 1.17], [10.61, 3.65, 4.73], [12.88, 0.67, 2.35], [11.14, 1.1, 4.29], [12.45, 2.66, 0.64], [12.16, -0.09, 9.02], [13.5, 2.06, 7.27], [11.14, 2.28, 5.4], [8.53, 3.33, 8.16], [10.19, 1.87, 6.64], [10.28, 3.29, 10.01], [13.0, 0.65, 7.84], [11.14, 0.89, 9.75], [12.63, 2.52, 5.99], [9.67, 4.23, 3.55], [11.11, 6.18, 1.72], [8.62, 6.41, -0.06], [6.28, 7.35, 3.02], [7.67, 6.0, 1.18], [8.19, 7.92, 4.77], [10.62, 4.76, 2.34], [8.77, 5.43, 4.14], [10.13, 6.59, 0.5], [9.48, 4.34, 9.05], [11.1, 6.25, 7.26], [8.71, 6.5, 5.36], [6.46, 7.26, 8.45], [7.69, 5.94, 6.48], [8.45, 7.87, 10.22], [10.56, 4.91, 7.95], [8.42, 5.4, 9.62], [10.17, 6.72, 6.01], [7.42, 8.39, 9.1], [8.72, 10.5, 7.28], [6.29, 10.77, 5.38], [3.64, 11.64, 7.97], [5.25, 10.12, 6.47], [5.43, 11.87, 9.99], [8.23, 9.1, 7.88], [6.39, 9.47, 9.74], [7.71, 11.0, 6.09]]}}, "run_times": ["r²SCAN relaxation of the crystal's own cell in VASP (9 atoms): 445 s on 16 vCPUs (AMD EPYC).", "r²SCAN relaxation in VASP (180 atoms): 1,150 s on 32 vCPUs (AMD EPYC).", "a leg of a r²SCAN trajectory in VASP, 32 runs (180 atoms): 810 to 3,856 s each on 32 vCPUs (AMD EPYC, Intel Xeon).", "r²SCAN relaxation after a trajectory, in VASP, 2 runs (180 atoms): 939 to 1,323 s each on 32 vCPUs (AMD EPYC).", "single points in VASP (r²SCAN, PBEsol, RPBE), 3 runs (180 atoms): 210 to 772 s each on 32 vCPUs (AMD EPYC, Intel Xeon).", "single point in VASP (r²SCAN), 4 runs (180 atoms): 259 to 905 s each on 32 vCPUs (AMD EPYC, Intel Xeon).", "single points in VASP (r²SCAN, HSE06), 3 runs (180 atoms): 1,157 to 1,849 s each on 32 vCPUs (AMD EPYC).", "r²SCAN single point in VASP, with Bader's charges by critic2 (180 atoms): 228 s on 32 vCPUs (Intel Xeon)."]}